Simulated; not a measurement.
{"formula": "Pt6InBi", "space_group": "P4/mmm", "property": "Bader charges", "method": {"name": "r²SCAN, with Bader's analysis of the density", "program": "our DFT code", "known_error": "In our tests on over 100 crystals, our DFT code's and VASP's mean charges of an element differed by 0.01 e in the median, and by about 0.3 e at most, in perchlorates, where our DFT code's match a calculation with all the electrons."}, "notes": ["Sites are numbered by element in the order of the structure's list, and are given only where an element's atoms differ by 0.05 e or more.", "A Bader charge is not an oxidation state: in a salt it's usually smaller, and in an alloy it also counts how the atoms share the space.", "Our own script averages the atoms' charges, and gives any maximum of the density on a bond between two like atoms of a non-metal or metalloid to those atoms.", "Electrons between the atoms, as in an electride, count as an atom's unless the density has a maximum there.", "The values leave out spin–orbit coupling."], "structure": {"cell": {"a": 4.065, "c": 8.162}, "sites": [["Pt", "1a", 0, 0, 0], ["Pt", "1b", 0, 0, 0.5], ["Pt", "4i", 0, 0.5, 0.2415], ["In", "1c", 0.5, 0.5, 0], ["Bi", "1d", 0.5, 0.5, 0.5]], "relaxed_in": "r²SCAN", "starting_structure": "a calculated one from the Alexandria database"}, "values": {"mean_charges_e": {"Pt": -0.37, "In": 1.15, "Bi": 1.07}, "charges_of_unlike_sites_e": {"Pt1": -0.34, "Pt2": -0.39, "Pt3": -0.37}, "mean_basin_volumes_Å3": {"Pt": 17.6, "In": 12.8, "Bi": 16.5}}, "ground_state": {"method": "r²SCAN", "program": "our DFT code", "energy_above_hull_meV_per_atom": 44, "magnetic_order": "none"}, "run_times": {"this_property": ["Our DFT code, r²SCAN single point with Bader charges (8 atoms, 648 k-points): 24 s on 4 vCPUs (AMD EPYC)."]}}